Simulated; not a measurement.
{"formula": "CrI2", "space_group": "Cmc2_1", "property": "electric field gradients and quadrupole couplings", "method": {"name": "r²SCAN+U+rVV10 (U = 1 eV on Cr)", "program": "dft", "known_error": "In our tests on 74 crystals, none a known magnet or with a U, 83 quadrupole couplings lay typically 10% from the measured ones, but small ones can be far off, and in four salts with nearly degenerate d orbitals Fe's Mössbauer splittings were mostly 1.6 to 3 times too large."}, "notes": ["The gradients are for atoms at rest. Vzz is the tensor's principal value of largest size. A coupling is the size of eQVzz/h, for the isotope's tabulated quadrupole moment Q (Stone, IAEA, INDC(NDS)-0833, 2021). A site's number counts its element's sites in the structure's order.", "Spin–orbit coupling is left out, which can move the gradients at and beside I. In our tests it moved some heavy elements' by next to nothing, and Bi's in Bi₂Se₃ by over half.", "The gradients are those of the magnetic state, whose order, uneven filling of the orbitals or slight distortion can give a site a gradient or an asymmetry that the structure's symmetry forbids. Where it makes a site's atoms differ, the largest is given. An NQR line leaves out the hyperfine field of that order, which would split it.", "The remaining notes are on the crystal's structure and ground state.", "In our tests on five chlorides and bromides, the gap in r²SCAN with a U was up to 1.5 eV too narrow.", "r²SCAN+U+rVV10 can choose the wrong magnetic order, or give one to a crystal that really has none."], "caution": "The crystal's structure or ground state is in some doubt; see the notes after the results.", "structure": {"cell": {"a": 3.945, "b": 7.559, "c": 13.557}, "sites": [["Cr", "4a", 0, 0.1632, 0], ["I", "4a", 0, 0.2065, 0.378], ["I", "4a", 0, 0.4679, 0.6219]], "relaxed_in": "r²SCAN+U+rVV10 (U = 1 eV on Cr)", "starting_structure": "a calculated one from the Materials Project"}, "values": {"sites": {"Cr": {"Vzz_1e21_V_per_m2": -4.61, "asymmetry": 0.01, "isotope": "53Cr", "quadrupole_coupling_size_MHz": 16.7, "highest_NQR_line_MHz": 8.37}, "I1": {"Vzz_1e21_V_per_m2": -19.1, "asymmetry": 0.36, "Vzz_axis": "at 88° to its shortest bond (to Cr)", "isotope": "127I", "quadrupole_coupling_size_MHz": 318, "highest_NQR_line_MHz": 93.0}, "I2": {"Vzz_1e21_V_per_m2": -18.8, "asymmetry": 0.35, "Vzz_axis": "at 88° to its shortest bond (to Cr)", "isotope": "127I", "quadrupole_coupling_size_MHz": 313, "highest_NQR_line_MHz": 91.6}}}, "ground_state": {"method": "r²SCAN+U+rVV10", "program": "dft", "energy_above_hull_meV_per_atom": 0, "magnetic_order": "antiferromagnetic"}, "notes_on_the_results": {"notes": ["By Löwdin's projections, I1's p orbital along the axis of Vzz holds 1.89 electrons, and the two across it 1.74 each on average; I2's p orbital along the axis of Vzz holds 1.89 electrons, and the two across it 1.74 each on average. These counts move charge from anions to cations, so they compare only between sites with like neighbours, and to about 0.03 electron. In our tests an imbalance of under 0.2 electron followed the gradient poorly.", "The remaining notes are on the crystal's structure and ground state.", "The crystal's relaxation moved far from the starting structure.", "The lowest calculated mixture of competing phases rests on the fitted energy of Cr, with which that metal's compounds are usually off by 0.1 eV for each of its atoms, and seldom by over 0.3. Alloys and other metal-rich compounds of Cr are left out in r²SCAN+U+rVV10, and one of them might lower the mixture.", "The electrons with a U may settle in several states, and this is the lowest that a search found in this cell."]}, "run_times": {"this_property": ["r²SCAN+U+rVV10 single point with electric field gradients (12 atoms, 120 k-points, spin-polarised): 38 s on 16 vCPUs (AMD EPYC).", "r²SCAN+U+rVV10 single point (12 atoms, 120 k-points, spin-polarised): 42 s on 16 vCPUs (AMD EPYC).", "Together these used 21 vCPU-minutes."]}}